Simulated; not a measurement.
{"formula": "Ba2MgNiIn6", "space_group": "R-3m", "property": "relaxed structure and formation energy", "method": {"name": "r²SCAN", "program": "dft", "known_error": "On alloys and other crystals with few anions or none in our tests, it missed measured formation enthalpies by 0.05 eV per atom and volumes by 1.5% on average. Its competing phases and elements may have used any of our builds. Put on one zero, their energies agreed within 0.13 meV per atom in nine of ten, but about one magnetic run in fifty ended in another state."}, "notes": ["The hull is built from a list of measured and predicted phases of these elements, in the same method. Most of those were relaxed by a learned potential and then loosely by DFT, which in a few left the potential's cell as it was.", "In our tests the cohesive energies of 22 transition metals missed by 0.4 eV per atom on average, and a compound carries its elements' errors in proportion.", "The states at the Fermi level are averaged over about 0.1 eV.", "Our list of phases has no other structure of this formula, so none was compared."], "values": {"formation_energy_eV_per_atom": -0.379, "energy_above_hull_meV_per_atom": 112, "cohesive_energy_eV_per_atom": 2.86, "band_gap_eV": 0.0, "states_at_fermi_level_per_eV_per_atom": 0.4, "unenhanced_sommerfeld_coefficient_mJ_per_K2_per_mol_of_atoms": 0.94, "density_g_per_cm3": 6.01, "volume_Å3_per_atom": 28.91, "magnetic_order": "none", "dimensions_of_bonding": 3, "is_polar": false, "nearest_neighbours_Å": {"Ni–In": 2.52, "Mg–In": 2.91, "Ba–In": 3.81}, "neighbours": {"Ba": "12 In (6 at 3.81, 3 at 3.91 and 3 at 4.01 Å), 3 Mg at 4.14 Å, 1 Ni at 4.24 Å and 3 Ba at 4.40 Å", "Mg": "6 In at 2.91 Å and 6 Ba at 4.14 Å [icosahedron]", "Ni": "6 In at 2.52 Å", "In": "1 Ni at 2.52 Å, 1 Mg at 2.91 Å, 4 In (2 at 3.06 and 2 at 3.13 Å) and 4 Ba (2 at 3.81, 1 at 3.91 and 1 at 4.01 Å) [2 more In at 3.96 Å]"}, "lowest_mixture_of_other_formulas": [{"formula": "BaMgIn3", "space_group": "I-4m2", "share_of_atoms": 0.5, "formation_energy_eV_per_atom": -0.5, "structure_is_from": "the Materials Project"}, {"formula": "BaIn2", "space_group": "Imma", "share_of_atoms": 0.3, "formation_energy_eV_per_atom": -0.655, "structure_is_from": "the Materials Project"}, {"formula": "NiIn", "space_group": "P6/mmm", "share_of_atoms": 0.2, "formation_energy_eV_per_atom": -0.222, "structure_is_from": "the Materials Project"}], "energy_above_that_mixture_meV_per_atom": 112}, "structure": {"cell": {"a": 7.021, "c": 20.315}, "sites": [["Ba", "6c", 0, 0, 0.2913], ["Mg", "3a", 0, 0, 0], ["Ni", "3b", 0, 0, 0.5], ["In", "18h", 0.1455, 0.8545, 0.1139]], "relaxed_in": "r²SCAN", "before_relaxation": {"source": "a calculated one from the Alexandria database", "space_group": "R-3m", "cell": {"a": 7.101, "c": 20.523}, "sites": [["Ba", "6c", 0, 0, 0.2913], ["Mg", "3a", 0, 0, 0], ["Ni", "3b", 0, 0, 0.5], ["In", "18h", 0.1466, 0.8534, 0.1127]]}}, "notes_on_the_results": {"notes": ["DFT reaches this structure both by itself and after a learned potential has taken the relaxation's first steps. No distortion of lower symmetry was looked for, except any that an order of spins or orbitals brings, so the crystal may be unstable against one.", "The formation energy is relative to bcc Ba, hcp Mg, ferromagnetic fcc Ni and tetragonal In.", "No lower state came from starting with parallel or opposed spins."]}, "run_times": {"relaxation_and_ground_state": ["The learned potential PET-OMat, first guess at the structure, which DFT may not use (10 atoms): 7 s on 4 vCPUs (AMD EPYC).", "r²SCAN single point, 7 runs (10 atoms): from 10 s (128 k-points, light settings) to 27 s (5×5×5 k-mesh, spin-polarised, light settings) on 4 vCPUs (Intel Xeon), summing to 2.2 min.", "r²SCAN single point, 3 runs (20 atoms, 64 k-points, spin-polarised, light settings): 7 to 10 s each on 16 vCPUs (AMD EPYC), summing to 26 s.", "r²SCAN relaxation (10 atoms, 162 k-points, 6 steps): 11 s on 16 vCPUs (Intel Xeon).", "r²SCAN relaxation (10 atoms, 4×4×4 k-mesh, 4 steps): 22 s on 4 vCPUs (Intel Xeon).", "r²SCAN single point with band energies (10 atoms, 196 k-points, bands at 94 k-points): 8 s on 16 vCPUs (AMD EPYC).", "Together these used 23 vCPU-minutes."]}}